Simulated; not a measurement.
{"formula": "La3Cu2Ag4", "space_group": "C2/m", "property": "relaxed structure and formation energy", "method": {"name": "r²SCAN", "program": "dft", "known_error": "On alloys and other crystals with few anions or none in our tests, it missed measured formation enthalpies by 0.05 eV per atom and volumes by 1.5% on average. Its competing phases and elements may have used any of our builds. Put on one zero, their energies agreed within 0.13 meV per atom in nine of ten, but about one magnetic run in fifty ended in another state."}, "notes": ["A learned potential took the relaxation's first steps, and DFT finished it. No distortion of lower symmetry was looked for, except any that an order of spins or orbitals brings, so the crystal may be unstable against one.", "The hull is built from a list of measured and predicted phases of these elements, in the same method. Most of those were relaxed by a learned potential and then loosely by DFT, which in a few left the potential's cell as it was.", "In our tests the cohesive energies of 22 transition metals missed by 0.4 eV per atom on average, and a compound carries its elements' errors in proportion.", "The states at the Fermi level are averaged over about 0.1 eV.", "A label such as La1 counts that element's sites, in the structure's order.", "The formation energy is relative to double hcp La, fcc Cu and fcc Ag.", "Our list of phases has no other structure of this formula, so none was compared."], "structure": {"cell": {"a": 11.101, "b": 4.602, "c": 8.882, "beta": 111.06}, "sites": [["La", "2a", 0, 0, 0], ["La", "4i", 0.3303, 0, 0.3399], ["Cu", "4i", 0.3943, 0, 0.7234], ["Ag", "4i", 0.0528, 0, 0.3799], ["Ag", "4i", 0.2815, 0, 0.9362]], "relaxed_in": "r²SCAN", "before_relaxation": {"source": "a calculated one from the Alexandria database", "space_group": "C2/m", "cell": {"a": 11.073, "b": 4.699, "c": 8.909, "beta": 111.81}, "sites": [["La", "2a", 0, 0, 0], ["La", "4i", 0.3299, 0, 0.3408], ["Cu", "4i", 0.3966, 0, 0.7242], ["Ag", "4i", 0.0515, 0, 0.3785], ["Ag", "4i", 0.2815, 0, 0.9372]]}}, "values": {"formation_energy_eV_per_atom": -0.24, "energy_above_hull_meV_per_atom": 25, "cohesive_energy_eV_per_atom": 3.69, "band_gap_eV": 0.0, "states_at_fermi_level_per_eV_per_atom": 0.66, "unenhanced_sommerfeld_coefficient_mJ_per_K2_per_mol_of_atoms": 1.56, "density_g_per_cm3": 7.65, "volume_Å3_per_atom": 23.53, "magnetic_order": "none", "dimensions_of_bonding": 3, "is_polar": false, "nearest_neighbours_Å": {"Cu–Ag": 2.62, "La–Ag": 3.21, "La–Cu": 3.22}, "neighbours": {"La1": "8 Ag (2 at 3.21, 4 at 3.24 and 2 at 3.37 Å), 4 Cu at 3.26 Å and 2 La at 3.82 Å", "La2": "4 Cu (1 at 3.22, 2 at 3.29 and 1 at 3.30 Å), 8 Ag at 3.23 to 3.43 Å and 2 La at 3.82 Å", "Cu": "3 Ag at 2.62 Å and 6 La at 3.22 to 3.30 Å", "Ag1": "2 Cu at 2.62 Å, 1 Ag at 2.78 Å and 6 La at 3.21 to 3.30 Å", "Ag2": "1 Cu at 2.62 Å, 2 Ag at 2.76 Å and 6 La at 3.24 to 3.43 Å"}, "lowest_mixture_of_other_formulas": [{"formula": "LaAg2", "space_group": "Imma", "share_of_atoms": 0.667, "formation_energy_eV_per_atom": -0.3, "structure_is_from": "the Materials Project"}, {"formula": "LaCu2", "space_group": "P6/mmm", "share_of_atoms": 0.333, "formation_energy_eV_per_atom": -0.195, "structure_is_from": "the Materials Project"}], "energy_above_that_mixture_meV_per_atom": 25}, "notes_on_the_results": {"notes": ["No lower state came from starting with parallel or opposed spins."]}, "run_times": {"relaxation_and_ground_state": ["The learned potential PET-MAD, first guess at the structure, which DFT may not use (9 atoms): 9 s on 4 vCPUs (Intel Xeon).", "r²SCAN single point, 3 runs (9 atoms): from 14 s (180 k-points, light settings) to 20 s (192 k-points, light settings) on 4 vCPUs (AMD EPYC), summing to 52 s.", "r²SCAN single point, 9 runs: from 9 s (9 atoms, 180 k-points, spin-polarised, light settings) to 35 s (18 atoms, 96 k-points, spin-polarised, light settings) on 16 vCPUs (AMD EPYC), summing to 2.5 min.", "r²SCAN relaxation, 2 runs (9 atoms): 14 s (192 k-points, 6 steps) and 23 s (480 k-points, 4 steps) on 16 vCPUs (AMD EPYC).", "r²SCAN single point with band energies (9 atoms, 240 k-points, bands at 264 k-points): 23 s on 16 vCPUs (AMD EPYC).", "Together these used 61 vCPU-minutes."]}}